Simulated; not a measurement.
{"compound": "Rh(C12H21Si)(C2H4)2", "formula": "C16H29RhSi", "g_per_mol": 352.4, "ligands_with_charges_guessed_from_their_bond_lengths": {"C12H21Si": "Cc1c(C)c([Si](C)(C)C)[c-](C)c1C, bound by 5 C", "C2H4": "C=C, bound by 2 C"}, "crystal": "The start is a measured structure (at 100 K, Esqueda et al., 2009, doi:10.1021/om801046d; COD 4068705). As it's used here, it's in P-1 and is made of molecules, with 2 C16H29RhSi in a primitive cell.", "method": "Plane-wave PAW DFT in VASP 6.6.1, at 520 eV, without spin–orbit coupling. rev-vdW-DF2 relaxed the crystal, with its cell and in its starting symmetry unless a mode at Γ proved clearly unstable, and the free molecule. r²SCAN-D4, r²SCAN+rVV10 and, in all but the dearest crystals, PBE0-D4 are single points on those structures. The compound is taken to stay this crystal and to evaporate whole: melting, other crystal forms, the loss of a ligand and decomposition weren't calculated, so a value doesn't show that it can be sublimed. Each molecule is in a cube that keeps it over 9 Å from its images, with a dipole correction. The crystal's k-mesh is 3×2×1 for its energies, in a primitive cell of 7.0×8.6×15.2 Å. PBE0's exact exchange is cut off at 7 Å in both phases. No larger or smaller molecule was tried in the vapour. Its vibrations weren't calculated, so it has no vapour pressure, and the crystal's stability is untested.", "known_errors": ["In a check against measurements, rev-vdW-DF2 met our marks for enthalpies and temperatures, but missed our mark for changes between like compounds. They're mostly halides, carbonyls, cyclopentadienyls and β-diketonates, with no amide or alkoxide. Some vibrations, single points and gases' shapes were redone after its first scores.", "On 69 measured crystals the enthalpy's mean error was 13% in rev-vdW-DF2, 13% in r²SCAN-D4, 19% in r²SCAN+rVV10 and 11% in PBE0-D4, with biases of +8%, +3%, +17% and +3%. Part of that is the measurements', as two of one compound differ by 13% on average, in the 39 that have several. In rev-vdW-DF2 the change between 92 like pairs was off by 14 kJ/mol (81% of its mean size), with the right sign in 40 of the 53 changes of 10 kJ/mol or more.", "On 29, the kelvins at which a measured pressure is reached were off by 8%, 12%, 8% and 12%, in that order of methods, and the pressures by a mean 1.0, 1.6, 1.0 and 1.7 powers of ten. For the 16 metal-organics, hypothetical packings included, log10 of the calculated pressure over the measured one averaged +1.2, +1.9, +0.1 and +2.4, and 9 M(acac)3's entropies of sublimation were 12 to 20% too high, which r²SCAN+rVV10's high enthalpies offset.", "Hypothetical packings were off by 24% in 25 enthalpies and 15% in 6 temperatures, in rev-vdW-DF2. The worst temperature, ZrBr4's, was off by -44%.", "A second DFT program, our DFT code, repeated 44 early crystals' static energies on the same structures. It differed by a mean 1.5% in r²SCAN+rVV10, but was always lower in rev-vdW-DF2: by 4 to 7% for compounds with carbon, and by up to 18% for halides.", "In small crystals, 680 eV (six tested) or finer grids (five) moved the static energies by 0.6% at most. Another 3 Å on the least vacuum and the mesh's least repeat (eleven) moved them by up to 0.3%, or 2% in SbI3. A larger cell for the vibrations moved six crystals' entropies by up to 1.6%, and their lowest optical modes by up to 7%, but in 39 whose first cell had forces of over 0.04 eV/Å it moved the entropy by up to 6%, and in 17 of those a low mode by 10 to 58%. ", "For a random 30 early molecules of over 35 atoms, a longer search of the gas's shapes, from another seed, gained at most 0.6 kJ/mol (0.3% of the static energy). "], "spin": {"net_unpaired_electrons": "0", "about": "No other spin of the crystal's own molecule was calculated."}, "sublimation": [{"change": "Rh(C12H21Si)(C2H4)2, crystal → Rh(C12H21Si)(C2H4)2, gas", "static_energy_kJ_per_mol": {"rev-vdW-DF2": 114.0, "r²SCAN-D4": 103.1, "r²SCAN+rVV10": 117.5, "PBE0-D4": 98.6, "range": "18.9 kJ/mol, 17% of their mean size"}, "enthalpy_at_298_K_kJ_per_mol_guessed_as_2RT_less": {"rev-vdW-DF2": 109.1, "r²SCAN-D4": 98.1, "r²SCAN+rVV10": 112.6, "PBE0-D4": 93.6, "range": "19.0 kJ/mol, 18% of their mean size"}}], "parts_of_the_first_static_energy_kJ_per_mol": {"parting_the_rigid_molecules_in_rev-vdW-DF2": 119.1, "their_relaxing_in_the_gas_in_rev-vdW-DF2": -5.0, "the_D4_term_of_r²SCAN-D4": 72.2, "the_D4_term_of_PBE0-D4": 114.9}, "in_rev-vdW-DF2": {"mean_bonds_Å": {"measured": {"Rh–C": 2.194}, "relaxed_crystal": {"Rh–C": 2.193}, "gas": {"Rh–C": 2.193}}, "crystal": {"density_g_per_cm3": 1.424, "short_contacts_between_molecules_Å": {"H···H": 2.06, "C···H": 2.8, "C···C": 3.47, "Rh···C": 4.31}, "space_group": "P-1", "hall_symbol": "-P 1", "cell_Å_and_degrees": [6.969, 8.649, 15.2, 76.966, 81.254, 67.425], "fractional_sites": "Rh 0.4789 0.1171 0.1950; Si 0.0729 0.2951 0.3697; C 0.2043 0.1580 0.0204; C 0.3562 0.7966 0.1543; C 0.0520 0.4460 0.1373; C 0.2980 0.8572 0.3522; C 0.1494 0.4869 0.3546; C 0.1913 0.1553 0.4768; C 0.7790 0.3688 0.3876; C 0.5882 0.3206 0.1751; C 0.6008 0.2713 0.0907; C 0.7257 0.9702 0.2813; C 0.7783 0.9217 0.1949; C 0.2132 0.1283 0.1207; C 0.2796 0.9682 0.1800; C 0.1471 0.2600 0.1755; C 0.2549 0.9991 0.2717; C 0.1627 0.1811 0.2707; H 0.3144 0.0494 0.9904; H 0.0469 0.1799 0.0023; H 0.2396 0.2717 0.9865; H 0.2354 0.7391 0.1722; H 0.4947 0.7073 0.1897; H 0.3977 0.8039 0.0812; H 0.1342 0.4819 0.0727; H 0.0527 0.5259 0.1840; H 0.8883 0.4793 0.1233; H 0.1554 0.8297 0.3779; H 0.3533 0.8866 0.4079; H 0.4160 0.7388 0.3341; H 0.3168 0.4544 0.3343; H 0.1211 0.5277 0.4208; H 0.0605 0.5979 0.3060; H 0.1412 0.0461 0.5025; H 0.1463 0.2335 0.5301; H 0.3629 0.1068 0.4671; H 0.7059 0.4586 0.3274; H 0.7212 0.4352 0.4460; H 0.7231 0.2619 0.4000; H 0.4624 0.4363 0.1907; H 0.7304 0.2858 0.2092; H 0.7521 0.2007 0.0593; H 0.4834 0.3491 0.0422; H 0.6712 0.8907 0.3382; H 0.8032 0.0445 0.3010; H 0.7658 0.8041 0.1851; H 0.8953 0.9601 0.1486"}, "gas": {"Rh(C12H21Si)(C2H4)2": {"search": "The learned potential OrbMol-v2 relaxed 32 shaken starts, with any groups turned, and no other isomer tried. DFT relaxed the shape that it has in the crystal's start, and the potential's lowest. They ended within 0.3 kJ/mol. One ring was then turned halfway to its next atom and it was relaxed again, which gained under 0.3 kJ/mol, if anything.", "ligand_atoms_at_bonding_distance": "Rh has 9 C", "dipole_D": 2.06, "structure_Å": "Rh 0.628 0.083 -0.820; Si -0.802 0.970 2.422; C -1.991 -1.405 -2.433; C 0.208 -3.291 -1.070; C -2.568 1.003 -0.519; C 1.028 -2.033 1.684; C -0.345 2.735 1.945; C 0.366 0.466 3.812; C -2.555 0.936 3.121; C 0.556 2.055 -1.610; C 0.651 1.120 -2.675; C 2.592 0.485 -0.129; C 2.645 -0.476 -1.176; C -1.274 -1.153 -1.145; C -0.298 -1.986 -0.541; C -1.521 -0.037 -0.256; C 0.078 -1.383 0.725; C -0.728 -0.191 0.946; H -1.396 -2.030 -3.114; H -2.950 -1.923 -2.254; H -2.226 -0.467 -2.958; H -0.351 -4.137 -0.633; H 1.270 -3.447 -0.830; H 0.102 -3.350 -2.162; H -2.565 1.324 -1.573; H -2.427 1.897 0.102; H -3.575 0.603 -0.306; H 0.490 -2.724 2.358; H 1.552 -1.303 2.311; H 1.786 -2.627 1.153; H 0.675 2.760 1.531; H -0.376 3.387 2.833; H -1.017 3.170 1.189; H 0.190 -0.559 4.170; H 0.200 1.148 4.663; H 1.425 0.557 3.524; H -3.306 1.253 2.380; H -2.641 1.605 3.992; H -2.824 -0.081 3.451; H -0.405 2.521 -1.372; H 1.422 2.669 -1.346; H 1.587 1.019 -3.230; H -0.240 0.862 -3.259; H 2.705 0.167 0.912; H 2.927 1.509 -0.317; H 2.788 -1.535 -0.938; H 3.022 -0.190 -2.162"}}}, "run_times": ["r²SCAN single point on a molecule, to choose its spin, in VASP (47 atoms): 81 s on 16 vCPUs (AMD EPYC).", "rev-vdW-DF2 relaxation of a crystal and its cell in VASP (94 atoms): 1,124 s on 16 vCPUs (AMD EPYC).", "single points on a crystal, up to r²SCAN+rVV10, in VASP (94 atoms): 373 s on 16 vCPUs (AMD EPYC).", "single points on a crystal, up to PBE0, in VASP (94 atoms): 2,181 s on 16 vCPUs (AMD EPYC).", "rev-vdW-DF2 single point on a molecule in its crystal's shape, in VASP (47 atoms): 128 s on 16 vCPUs (AMD EPYC).", "a search of a molecule's shapes, with the learned potential OrbMol-v2 (47 atoms): 292 s on 8 vCPUs (AMD EPYC).", "rev-vdW-DF2 relaxation of a molecule in VASP, 3 runs (47 atoms): 1,350 to 1,977 s each on 16 vCPUs (AMD EPYC).", "single points on a molecule, up to r²SCAN+rVV10, in VASP (47 atoms): 329 s on 16 vCPUs (AMD EPYC).", "single points on a molecule, up to PBE0, in VASP (47 atoms): 463 s on 16 vCPUs (AMD EPYC)."]}